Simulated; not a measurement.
{"formula": "Zr2FeRu", "space_group": "P4/mmm", "property": "magnetic ordering temperature, exchange couplings and magnons", "method": {"name": "r²SCAN linear response, with a classical Monte Carlo", "program": "The DFT code and UppASD 6.0.2"}, "notes": ["The spins are turned slightly, with all the electrons free to relax, and the energy is mapped on E = −Σ J e·e over pairs of unit vectors, so a positive J favours parallel spins.", "The Curie–Weiss temperature is much rougher than an ordering temperature, and can have the wrong sign where couplings compete.", "A coupling's neighbours are the number of such pairs that an atom of its first site has, on average.", "The remaining notes are on the crystal's structure and ground state.", "r²SCAN puts the magnetic metals Cr, Fe and Co too low in energy beside many of their compounds, so one that has been made can seem unstable, most of all where that element is among its competing phases.", "r²SCAN can give a metal moments that are too large, or that the real one lacks, and can choose the wrong order."], "caution": "Some of these results are doubtful; see the notes after them.", "structure": {"cell": {"a": 4.57, "c": 3.227}, "sites": [["Zr", "2e", 0, 0.5, 0.5], ["Fe", "1a", 0, 0, 0], ["Ru", "1c", 0.5, 0.5, 0]], "relaxed_in": "r²SCAN", "starting_structure": "a calculated one from the Alexandria database"}, "values": {"neel_temperature_K": 608, "mean_field_temperature_K": 712, "curie_weiss_temperature_K": 129, "model_keeps_the_order": true, "magnon_bandwidth_meV": 355, "fastest_magnon_speed_km_per_s": 78, "mean_spins_by_hirshfeld_partitioning_μB": {"Fe": 1.53}, "chief_couplings": [{"pair": "Fe–Fe", "distance_Å": 3.23, "neighbours": 2, "spins": "parallel", "J_meV": 20.4}, {"pair": "Fe–Fe", "distance_Å": 4.57, "neighbours": 4, "spins": "opposed", "J_meV": -0.6}, {"pair": "Fe–Fe", "distance_Å": 5.59, "neighbours": 8, "spins": "opposed", "J_meV": -8.2}, {"pair": "Fe–Fe", "distance_Å": 6.46, "neighbours": 4, "spins": "parallel", "J_meV": 14.8}, {"pair": "Fe–Fe", "distance_Å": 6.46, "neighbours": 2, "spins": "parallel", "J_meV": 7.4}, {"pair": "Fe–Fe", "distance_Å": 7.91, "neighbours": 8, "spins": "opposed", "J_meV": -0.41}, {"pair": "Fe–Fe", "distance_Å": 10.71, "neighbours": 16, "spins": "opposed", "J_meV": -0.23}, {"pair": "Fe–Fe", "distance_Å": 10.71, "neighbours": 8, "spins": "opposed", "J_meV": 0.05}]}, "ground_state": {"method": "r²SCAN", "program": "dft", "energy_above_hull_meV_per_atom": 64, "magnetic_order": "antiferromagnetic"}, "notes_on_the_results": {"notes": ["In this calculation it is a metal. The spins of Fe are given the atoms' own moments, by Hirshfeld's partitioning, since the DFT code's figure for the moment that turns with each is much smaller, or of the other sign. The magnons depend on that choice, and are rough.", "All of one atom's couplings add up to: Fe +184 meV. In such a sum each counts as positive where it favours this order. The model fades them out between 12 and 24 Å, and each sum is of the faded ones, though the chief couplings are given whole. In the model, parallel spins lie 75 meV per spin above this order, with the structure held.", "In the model this order is stable against every small turn, so no spiral, canting or other order lies lower.", "The magnons are from linear spin-wave theory without anisotropy. The higher magnons would be broadened by the electrons' spin flips.", "The response is on a k-mesh of 768 points, with a smearing of 0.1 eV.", "A metal's distant couplings converge slowly. In our test on 142 metals of up to 16 atoms, by the force theorem, a k-mesh 1.5 times as fine, with the couplings faded out by 36 Å, changed the mean-field temperature by a median 1%. It changed those stiffnesses and magnon speeds that we would give as values by a median 3%, and one in ten by over 14%, and it reversed the order's stability against small turns in 9 of the metals."]}, "run_times": {"this_property": ["r²SCAN single point (8 atoms, 108 k-points, spin-polarised, light settings): 9 s on 4 vCPUs (Intel Xeon).", "r²SCAN single point with exchange couplings (8 atoms, 768 k-points, spin-polarised): 7.1 min on 8 vCPUs (Intel Xeon).", "UppASD, classical Heisenberg Monte Carlo temperature scan with the model's ground state and spin waves (2 spins and 854 couplings per cell, supercells of some thousands of spins): 7.0 min on 2 vCPUs (Intel Xeon).", "Together these used 72 vCPU-minutes."]}}